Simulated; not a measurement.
{"formula": "VRuAs", "space_group": "F-43m", "property": "Mössbauer parameters", "of": {"nucleus": "99Ru"}, "method": {"name": "r²SCAN", "program": "dft", "known_error": "In our tests its isomer shifts missed 11 measured ones by 0.06 mm/s on average, of a range of 1.9."}, "notes": ["The parameters are for atoms at rest. Velocities are for the γ ray of 89.4 keV.", "The isomer shift is against Ru metal, from the density at the nucleus by a straight line that is fitted to the measured shifts of 11 sites. Four of those are complex ions, which we calculated in salts of our own choice."], "caution": "The crystal's structure or ground state is in some doubt; see the notes after the results.", "structure": {"cell": {"a": 5.75}, "sites": [["V", "4a", 0, 0, 0], ["Ru", "4c", 0.25, 0.25, 0.25], ["As", "4b", 0.5, 0.5, 0.5]], "relaxed_in": "r²SCAN", "starting_structure": "a calculated one from the Open Quantum Materials Database"}, "values": {"sites": {"Ru": {"isomer_shift_mm_per_s": -0.15, "quadrupole_coupling_mm_per_s": 0}}}, "ground_state": {"method": "r²SCAN", "program": "dft", "energy_above_hull_meV_per_atom": 0, "magnetic_order": "none"}, "notes_on_the_results": {"notes": ["By Löwdin's projections, Ru's d orbitals hold 7.49 electrons. These counts move charge from anions to cations, so they compare only between sites with like neighbours, and to about 0.03 electron.", "The remaining notes are on the crystal's structure and ground state.", "Learned potentials relaxed some other structures of this formula and put them higher, and DFT didn't calculate them, so one may still be lower.", "In r²SCAN, a gap as narrow as this crystal's is often half the real one, or less."]}, "run_times": {"this_property": ["r²SCAN single point with electric field gradients (3 atoms, 9×9×9 k-mesh): 4 s on 4 vCPUs (AMD EPYC).", "r²SCAN single point (3 atoms, 9×9×9 k-mesh): 3 s on 4 vCPUs (AMD EPYC).", "Together these used 28 vCPU-seconds."]}}